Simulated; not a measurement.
{"subject": "Diffusion of Zr in place of Ni, with one Ni vacancy, along the Σ3 (111)[1-10] symmetric tilt boundary of NiAl (CsCl type)", "series": ["Vacancies, alone or with a guest, diffusing along the Σ3 (111)[1-10] symmetric tilt boundary of NiAl (CsCl type), in which the moving element changes", "Diffusion of Zr in place of Ni, with one Ni vacancy, along grain boundaries of NiAl (CsCl type), in which the boundary changes"], "method": "Plane-wave PAW r²SCAN, at a cutoff of 480 eV, with no spin–orbit coupling, zero-point energy, tunnelling or entropy. The periodic cell has 128 sites and one defect, 8.1 Å from its images. Its size is fixed, as are the atoms at its second boundary, 13.6 Å away. The perfect crystal's cell has 128 sites, and meshes that are about as dense. A learned potential proposed the defect's forms and the hops between them, some of several atoms at once, within about 4.5 Å of the boundary. An optimiser of ours then relaxed on r²SCAN's forces the forms that might be lowest, and the forms and saddles of the lowest routes, aiming at 0.03 eV/Å, on 6 k-points and with a Gaussian smearing of 0.25 eV. Those runs had no spin. It passed by those of the host's hops that the potential, corrected by the case's DFT results, put about 0.3 eV or more under their route's top. Hops in which atoms pass from site to site in a ring round the cell, or that take an antisite about half its width from the rest of the defect, were left out. Each relaxed hop was traced from end to end, in steps that move no atom by more than about 1 Å, so a short one may have no points but its ends and its top. No frequencies were calculated. Each energy is a single point on 35 k-points, with a search for lower electronic states, extrapolated from a smearing of 0.15 eV. There the program solves a few k-points and interpolates to the rest, and the search's trials take a coarser mesh. The other methods are such single points on r²SCAN's deciding structures, on 35 k-points, scaled to their own volume of NiAl: PBEsol (360 eV, lengths × 0.9993) and RPBE (360 eV, lengths × 1.0186). Lengths, charges and moments are r²SCAN's. A route is a chain of hops that carries Zr on without end, at least partly along the named direction, and its migration barrier is its highest point over that defect's lowest form. A guest and its vacancy or extra atom travel together, within about half the cell's width, so routes on which they part are left out. Of the host's atoms only Ni was sent from site to site, so forms and routes with antisites weren't sought, though any that turned up count. They could raise or lower the barrier. Each migration barrier counts from the lowest state in its own cell, so where the boundary binds the mover it can have a higher one than the crystal and still carry more.", "known_errors": "In random cases without a gap, a second search, twice as hard and on another potential, changed the easiest direction's value by 0.03 eV on average (2% of the mean value), and by over 0.1 eV in 4 of 32, and the other direction's by 0.02 eV on average (1% of the mean value), and by over 0.1 eV in 3 of 32. In tests, mostly of metals' grain boundaries, a new search in a cell of about twice the area changed the easiest direction's value by 0.15 eV on average (8% of the mean value), and by over 0.1 eV in 7 of 12, and the other direction's by 0.13 eV on average (6% of the mean value), and by over 0.1 eV in 3 of 11. One ordered boundary or interface at 0 K isn't a real one, which is more disordered and has many routes. ", "lab_check": "Too few measurements could be compared to pass or fail our migration barriers in conducting compounds. The mean error of r²SCAN was 1.56 eV for 3 loosely measured activation energies of guests in films of TiN (205% of their size, with all of ours too high). Such measurements disagree widely, and a film may have open gaps between its grains.", "clean_boundary": {"method": "r²SCAN", "crystal": "CsCl type", "sigma": 3, "disorientation_deg": 60.0, "energy_J_m2": 0.834, "excess_volume_A": 0.34, "roomiest_hole_radius_A": 1.94, "roomiest_hole_radius_in_the_bulk_A": 1.6, "repeat_in_coincidence_cells": 1, "found_by": "A search of 665 trials on interatomic potentials, ranked by the learned PET-MAD, varied the grains' slide, the boundary's number of atoms and its repeat, at the crystal's composition. r²SCAN relaxed the lowest candidates, and this is the lowest of those that ended soundly, or the simplest that ties with it."}, "doubts": ["At the boundary a lone Ni vacancy's lowest route passes through antisites in r²SCAN. Those weren't sought systematically beside the guest, so the guest's barrier may be too high, and its values don't compare with that vacancy's.", "Some of these results are doubtful; see the notes after them."], "at_the_boundary": [{"defect": "Zr in place of Ni, with one Ni vacancy", "searched": {"PET-MAD": {"starts": 52, "forms": 39, "paths": 185}, "r²SCAN": {"forms": 14, "paths": 11, "further_tops_looked_at": 13}}, "forms": [{"form": "A", "Zr": {"height_A": 1.31, "neighbours_A": {"Ni": [2.62, 2.62, 2.63, 2.63, 2.89, 2.96], "Al": [2.85, 2.85, 2.91, 2.99, 3.02, 3.07]}, "next_atom_beyond_those_A": 3.33, "Voronoi_volume_A3": 15.9, "from_the_nearest_Ni_site_A": 2.09, "Bader_charge_e": 1.48}, "antisites": ["Al on Ni, 4.9 Å from the empty site", "Zr on Al, 2.4 Å from the empty site"], "element_of_the_empty_site": "Ni", "emptiest_Ni_site_before_it_was_emptied": {"height_A": 2.58, "neighbours_A": {"Al": [2.48, 2.48, 2.48, 2.52, 2.52, 2.52, 2.53, 2.58], "Ni": [2.72, 2.72, 2.72, 2.9, 2.9, 2.9]}, "next_atom_beyond_those_A": 4.05, "Voronoi_volume_A3": 11.9}, "nearest_atom_to_that_site_now_A": 0.2, "Zr_to_that_A": 2.88, "host_atoms_well_off_their_sites": 1, "over_the_lowest_form_eV": {"r²SCAN": 0.0}}, {"form": "B", "Zr": {"height_A": 1.48, "neighbours_A": {"Ni": [2.47, 2.56, 2.61, 2.66, 2.8], "Al": [2.71, 2.91, 2.93, 3.02, 3.03, 3.11]}, "next_atom_beyond_those_A": 3.24, "Voronoi_volume_A3": 16.4, "from_the_nearest_Ni_site_A": 2.25, "Bader_charge_e": 1.4}, "antisites": ["Al on Ni, 2.7 Å from the empty site", "Zr on Al, 2.5 Å from the empty site"], "element_of_the_empty_site": "Ni", "emptiest_Ni_site_before_it_was_emptied": {"height_A": 2.58, "neighbours_A": {"Al": [2.48, 2.48, 2.48, 2.52, 2.52, 2.52, 2.53, 2.58], "Ni": [2.72, 2.72, 2.72, 2.9, 2.9, 2.9]}, "next_atom_beyond_those_A": 4.05, "Voronoi_volume_A3": 11.9}, "nearest_atom_to_that_site_now_A": 2.33, "Zr_to_that_A": 2.47, "host_atoms_well_off_their_sites": 1, "over_the_lowest_form_eV": {"r²SCAN": 1.19}}, {"form": "C", "Zr": {"height_A": 2.57, "neighbours_A": {"Ni": [2.59, 2.75, 2.75, 2.84, 2.89, 2.89], "Al": [2.68, 2.68, 2.7, 2.72, 2.73, 2.73, 2.73, 2.77]}, "next_atom_beyond_those_A": 3.98, "Voronoi_volume_A3": 13.8, "from_the_nearest_Ni_site_A": 0.02, "Bader_charge_e": 1.09}, "emptiest_Ni_site_before_it_was_emptied": {"height_A": 2.58, "neighbours_A": {"Al": [2.48, 2.48, 2.48, 2.52, 2.52, 2.52, 2.53, 2.58], "Ni": [2.72, 2.72, 2.72, 2.9, 2.9, 2.9]}, "next_atom_beyond_those_A": 4.05, "Voronoi_volume_A3": 11.9}, "nearest_atom_to_that_site_now_A": 2.23, "Zr_to_that_A": 4.04, "over_the_lowest_form_eV": {"r²SCAN": 1.77}}, {"form": "D", "Zr": {"height_A": 2.43, "neighbours_A": {"Al": [2.65, 2.71, 2.73, 2.73, 2.77, 2.8, 2.81, 2.94], "Ni": [2.71, 2.73, 3.02, 3.03, 3.18, 3.24]}, "next_atom_beyond_those_A": 3.56, "Voronoi_volume_A3": 15.9, "from_the_nearest_Ni_site_A": 0.46}, "emptiest_Ni_site_before_it_was_emptied": {"height_A": 1.18, "neighbours_A": {"Al": [2.34, 2.41, 2.41, 2.41, 2.62, 2.62, 2.62], "Ni": [2.36, 2.72, 2.72, 2.72]}, "next_atom_beyond_those_A": 3.76, "Voronoi_volume_A3": 11.8}, "nearest_atom_to_that_site_now_A": 2.15, "Zr_to_that_A": 2.36, "host_atoms_well_off_their_sites": 1, "over_the_lowest_form_eV": {"r²SCAN": 2.33}}], "main_hops": [{"hop": 1, "between_forms": ["B", "D"], "atoms_that_move_A": [["Al", 2.78], ["Zr", 2.06]], "Zr_at_the_top": {"height_A": 2.53, "neighbours_A": {"Ni": [2.59, 2.59, 2.77, 2.93, 2.96], "Al": [2.68, 2.69, 2.69, 2.73, 2.76, 2.76, 2.76, 2.88]}, "next_atom_beyond_those_A": 3.82, "Voronoi_volume_A3": 14.3, "Bader_charge_e": 0.97}, "top_over_its_two_ends_eV": {"r²SCAN": [1.73, 0.59]}, "top_over_the_lowest_form_eV": {"r²SCAN": 2.91}}, {"hop": 2, "between_forms": ["B", "one that isn't listed"], "atoms_that_move_A": [["Ni", 3.01]], "Ni_at_the_top": {"height_A": 2.75, "neighbours_A": {"Al": [2.28, 2.35, 2.61, 2.7], "Zr": [2.37], "Ni": [2.64, 2.78]}, "next_atom_beyond_those_A": 2.92, "Voronoi_volume_A3": 15.2}, "top_over_the_lowest_form_eV": {"r²SCAN": 3.22}}, {"hop": 3, "between_forms": ["C", "D"], "atoms_that_move_A": [["Ni", 2.4], ["Al", 1.11]], "Ni_at_the_top": {"height_A": 1.54, "neighbours_A": {"Al": [2.33, 2.36, 2.36, 2.37], "Zr": [2.62], "Ni": [2.68]}, "next_atom_beyond_those_A": 3.04, "Voronoi_volume_A3": 15.6}, "top_over_its_two_ends_eV": {"r²SCAN": [1.46, 0.91]}, "top_over_the_lowest_form_eV": {"r²SCAN": 3.24}}], "lowest_route_along_[1-10]": {"hops_in_a_repeat": 10, "repeat_A": {"[1-10]": 2.02, "[11-2]": 3.51}, "highest_hop": 3, "migration_barrier_eV": {"r²SCAN": 3.24, "PBEsol": 3.11, "RPBE": 2.71}}, "lowest_route_along_[11-2]": {"hops_in_a_repeat": 10, "repeat_A": {"[1-10]": 2.02, "[11-2]": 3.51}, "highest_hop": 3, "migration_barrier_eV": {"r²SCAN": 3.24, "PBEsol": 3.11, "RPBE": 2.71}}}], "structures": {"of": "Zr in place of Ni, with one Ni vacancy, at the boundary, relaxed in r²SCAN", "cell_A": [[8.0999, 0.0, 0.0], [4.05, 7.0148, 0.0], [0.0, 0.0, 27.1272]], "boundary_at_z_A": 13.56, "symbols": "Al Al Al Al Al Al Al Al Al Al Al Al Ni Ni Ni Ni Ni Ni Ni Ni Al Al Al Al Al Al Al Al Al Al Al Al Al Al Al Al Al Al Al Al Al Al Al Al Al Al Al Al Al Al Al Al Al Al Al Al Al Al Al Al Al Al Al Al Al Al Al Al Al Al Al Al Ni Ni Ni Ni Ni Ni Ni Ni Ni Ni Ni Ni Ni Ni Ni Ni Ni Ni Ni Ni Ni Ni Ni Ni Ni Ni Ni Ni Ni Ni Ni Ni Ni Ni Ni Ni Ni Ni Ni Ni Ni Ni Ni Ni Ni Ni Ni Ni Ni Ni Ni Ni Ni Ni Zr", "lowest_form_A": [[1.01, 0.58, 0.0], [3.04, 1.75, 1.76], [3.04, 1.75, 25.37], [3.04, 4.09, 0.0], [5.06, 5.26, 1.76], [5.06, 5.26, 25.37], [5.06, 0.58, 0.0], [7.09, 1.75, 1.76], [7.09, 1.75, 25.37], [7.09, 4.09, 0.0], [9.11, 5.26, 1.76], [9.11, 5.26, 25.37], [5.06, 2.92, 1.18], [5.06, 2.92, 25.95], [7.09, 6.43, 1.18], [7.09, 6.43, 25.95], [9.11, 2.92, 1.18], [9.11, 2.92, 25.95], [11.14, 6.43, 1.18], [11.14, 6.43, 25.95], [5.06, 2.93, 3.53], [1.01, 0.59, 5.11], [3.04, 1.76, 6.82], [5.05, 2.94, 8.44], [0.98, 0.61, 10.07], [2.6, 1.57, 12.13], [5.02, 2.96, 13.72], [3.02, 1.72, 15.28], [1.04, 0.58, 16.97], [5.08, 2.92, 18.68], [3.05, 1.75, 20.34], [1.02, 0.58, 22.0], [5.07, 2.92, 23.6], [7.09, 6.43, 3.53], [3.04, 4.1, 5.1], [5.06, 5.26, 6.82], [7.05, 6.46, 8.46], [2.96, 4.14, 9.96], [5.0, 5.75, 12.14], [7.27, 6.34, 13.63], [5.09, 5.3, 15.28], [3.05, 4.09, 17.13], [7.09, 6.44, 18.66], [5.07, 5.26, 20.34], [3.05, 4.09, 22.02], [7.09, 6.43, 23.6], [9.11, 2.93, 3.52], [5.06, 0.59, 5.11], [7.08, 1.76, 6.79], [9.12, 2.9, 8.44], [5.09, 0.55, 10.01], [4.98, 2.98, 11.15], [9.2, 3.24, 13.66], [7.17, 1.72, 15.31], [5.07, 0.57, 17.09], [9.12, 2.9, 18.68], [7.1, 1.75, 20.33], [5.07, 0.59, 22.01], [9.12, 2.92, 23.6], [11.14, 6.44, 3.52], [7.08, 4.1, 5.11], [9.11, 5.27, 6.73], [11.16, 6.44, 8.44], [7.14, 4.1, 10.01], [9.06, 5.3, 11.69], [10.92, 6.21, 13.66], [9.12, 5.27, 15.5], [7.11, 4.1, 17.09], [11.16, 6.44, 18.68], [9.12, 5.26, 20.39], [7.09, 4.09, 22.01], [11.14, 6.43, 23.6], [1.01, 0.58, 2.58], [3.03, 1.76, 4.29], [5.05, 2.94, 5.99], [1.0, 0.6, 7.58], [3.04, 1.75, 9.44], [1.02, 0.59, 14.24], [5.08, 2.92, 16.18], [3.04, 1.75, 17.82], [1.03, 0.58, 19.52], [5.07, 2.92, 21.13], [3.04, 1.75, 22.83], [1.01, 0.58, 24.54], [3.04, 4.09, 2.58], [5.06, 5.27, 4.29], [7.07, 6.45, 6.0], [3.02, 4.11, 7.54], [5.07, 5.27, 9.46], [7.05, 6.46, 10.93], [3.07, 4.08, 12.32], [3.06, 4.09, 14.81], [7.08, 6.45, 16.1], [5.07, 5.28, 17.82], [3.04, 4.09, 19.56], [7.09, 6.43, 21.15], [5.07, 5.27, 22.83], [3.04, 4.09, 24.55], [5.06, 0.59, 2.58], [7.09, 1.76, 4.3], [9.11, 2.91, 5.97], [5.06, 0.58, 7.58], [7.11, 1.75, 9.3], [9.13, 3.0, 10.95], [4.88, 0.65, 12.34], [5.14, 0.6, 14.74], [9.15, 2.91, 16.19], [7.12, 1.74, 17.8], [5.07, 0.57, 19.54], [9.12, 2.92, 21.16], [7.1, 1.75, 22.83], [5.06, 0.58, 24.54], [7.09, 4.09, 2.58], [9.11, 5.27, 4.27], [11.15, 6.44, 5.97], [7.1, 4.11, 7.58], [9.1, 5.28, 9.16], [11.08, 6.39, 10.95], [6.94, 4.23, 12.34], [7.12, 4.03, 14.74], [11.17, 6.42, 16.19], [9.13, 5.26, 17.98], [7.1, 4.1, 19.54], [11.15, 6.43, 21.16], [9.12, 5.26, 22.85], [7.09, 4.09, 24.54], [-0.79, 1.64, 12.25]], "top_of_the_easiest_route_A": [[1.01, 0.58, 0.0], [3.04, 1.75, 1.76], [3.04, 1.75, 25.37], [3.04, 4.09, 0.0], [5.06, 5.26, 1.76], [5.06, 5.26, 25.37], [5.06, 0.58, 0.0], [7.09, 1.75, 1.76], [7.09, 1.75, 25.37], [7.09, 4.09, 0.0], [9.11, 5.26, 1.76], [9.11, 5.26, 25.37], [5.06, 2.92, 1.18], [5.06, 2.92, 25.95], [7.09, 6.43, 1.18], [7.09, 6.43, 25.95], [9.11, 2.92, 1.18], [9.11, 2.92, 25.95], [11.14, 6.43, 1.18], [11.14, 6.43, 25.95], [5.09, 2.93, 3.51], [1.06, 0.59, 5.1], [3.11, 1.77, 6.7], [5.15, 2.95, 8.34], [1.12, 0.56, 10.04], [3.03, 1.61, 11.61], [4.75, 2.63, 13.83], [2.87, 1.72, 15.54], [0.9, 0.57, 17.15], [4.97, 2.9, 18.76], [2.96, 1.74, 20.42], [0.96, 0.57, 22.05], [5.03, 2.92, 23.62], [7.11, 6.44, 3.5], [3.09, 4.1, 5.07], [5.12, 5.29, 6.74], [7.19, 6.49, 8.37], [2.94, 4.05, 9.96], [4.89, 5.24, 13.1], [7.12, 6.66, 13.77], [4.92, 5.23, 15.67], [2.91, 4.05, 17.16], [7.0, 6.4, 18.76], [4.99, 5.24, 20.43], [2.98, 4.08, 22.05], [7.06, 6.42, 23.63], [9.14, 2.92, 3.5], [5.12, 0.6, 5.08], [7.17, 1.78, 6.75], [9.19, 2.93, 8.38], [5.14, 0.56, 10.02], [7.2, 1.33, 11.72], [9.11, 2.81, 13.6], [6.97, 1.76, 15.37], [4.94, 0.56, 17.22], [9.01, 2.9, 18.71], [7.02, 1.74, 20.39], [5.01, 0.57, 22.07], [9.08, 2.92, 23.62], [11.17, 6.44, 3.52], [7.13, 4.1, 5.06], [9.18, 5.28, 6.64], [11.29, 6.48, 8.49], [7.42, 4.28, 9.86], [9.28, 5.3, 11.62], [10.82, 6.42, 13.72], [8.93, 5.18, 15.38], [6.98, 4.05, 17.07], [11.04, 6.41, 18.74], [9.04, 5.24, 20.39], [7.03, 4.08, 22.04], [11.11, 6.42, 23.62], [1.02, 0.59, 2.57], [3.08, 1.76, 4.25], [5.13, 2.94, 5.95], [1.11, 0.61, 7.62], [3.15, 1.78, 9.12], [1.15, 0.5, 12.42], [0.84, 0.45, 14.78], [4.95, 2.87, 16.26], [2.94, 1.72, 18.0], [0.93, 0.56, 19.59], [5.0, 2.9, 21.2], [2.99, 1.74, 22.88], [1.0, 0.58, 24.56], [3.05, 4.1, 2.57], [5.1, 5.28, 4.25], [7.14, 6.43, 5.91], [3.09, 4.11, 7.53], [5.2, 5.24, 9.21], [2.96, 3.88, 12.4], [2.95, 4.11, 14.79], [6.99, 6.39, 16.27], [4.97, 5.23, 18.02], [2.94, 4.06, 19.59], [7.03, 6.41, 21.2], [5.02, 5.25, 22.88], [3.03, 4.09, 24.56], [5.08, 0.59, 2.57], [7.13, 1.76, 4.27], [9.18, 2.92, 5.92], [5.18, 0.6, 7.55], [7.17, 1.88, 9.25], [8.95, 2.87, 11.13], [5.04, 0.57, 12.41], [4.95, 0.52, 14.91], [8.94, 2.89, 16.13], [6.98, 1.73, 17.9], [4.98, 0.56, 19.63], [9.04, 2.91, 21.18], [7.05, 1.75, 22.87], [5.05, 0.58, 24.57], [7.1, 4.09, 2.56], [9.15, 5.27, 4.22], [11.2, 6.45, 5.98], [7.17, 4.15, 7.49], [9.28, 5.36, 8.99], [11.65, 6.03, 11.17], [6.96, 5.07, 12.02], [6.79, 4.12, 14.53], [10.96, 6.41, 16.26], [9.0, 5.22, 17.9], [7.01, 4.07, 19.58], [11.06, 6.42, 21.18], [9.07, 5.25, 22.86], [7.08, 4.09, 24.56], [5.3, 3.25, 11.16]]}, "notes_on_the_results": {"doubts": ["For Zr in place of Ni, with one Ni vacancy, at the boundary: its lowest form has an atom on another element's site, and might come apart. Such forms weren't sought systematically, so other cells may have one that was missed. In r²SCAN, at the relaxations' settings, it lies 0.87 eV under the lowest relaxed form with none, from which its barriers would be that much lower. The relaxed hops of its routes don't pass that form, so its barriers assume equilibrium between the forms, and leaving it may take more.", "For Zr in place of Ni, with one Ni vacancy, at the boundary: its route along [1-10] passes a form with an atom on another element's site, and such routes weren't sought systematically.", "For Zr in place of Ni, with one Ni vacancy, at the boundary: its route along [11-2] passes a form with an atom on another element's site, and such routes weren't sought systematically."]}, "run_times": ["search for forms and paths on the learned potential PET-MAD, 2 runs (127 atoms): 28 to 2,091 s each on 16 vCPUs (AMD EPYC, AMD EPYC 9755).", "r²SCAN relaxations of forms, paths and saddles in the DFT code, 16 runs (127 atoms): 8 to 137 s each on one H100.", "force constants on the learned potential PET-MAD, from which DFT's optimiser starts, 10 runs (127 atoms): 27 to 180 s each on 8 vCPUs (AMD EPYC, AMD EPYC 9755, Intel Xeon).", "search for forms and paths on the learned potential PET-MAD, 17 runs (127 atoms): 1 to 587 s each on 8 vCPUs (AMD EPYC, AMD EPYC 9755, Intel Xeon).", "r²SCAN single point, with a search for lower electronic states, in the DFT code, 12 runs (127 atoms): 34 to 53 s each on one H100.", "PBEsol stresses of the perfect crystal, for its lattice, in the DFT code (2 atoms): 5 s on 16 vCPUs (AMD EPYC).", "PBEsol single point, with a search for lower electronic states, in the DFT code, 5 runs (127 atoms): 18 to 22 s each on one H100.", "RPBE stresses of the perfect crystal, for its lattice, in the DFT code (2 atoms): 7 s on 16 vCPUs (AMD EPYC).", "RPBE single point, with a search for lower electronic states, in the DFT code, 6 runs (127 to 128 atoms): 18 to 37 s each on one H100.", "r²SCAN single point, with a search for lower electronic states, in the DFT code, 2 runs (128 atoms): 32 to 71 s each on one H200.", "PBEsol single point, with a search for lower electronic states, in the DFT code, 2 runs (128 atoms): 18 to 24 s each on one H200.", "RPBE single point, with a search for lower electronic states, in the DFT code (128 atoms): 21 s on one H200.", "r²SCAN relaxations of forms, paths and saddles in the DFT code, 5 runs (127 atoms): 204 to 569 s each on 8 vCPUs (AMD EPYC 9755)."]}